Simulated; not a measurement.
{"formula": "Li2Pd", "space_group": "P6/mmm", "property": "surface energy and work function", "of": {"face": "(1 0 -1 1)", "termination": "Li, with Pd at 0.36 Å beneath it as cut"}, "method": {"name": "r²SCAN on a slab", "program": "dft", "known_error": "In our r²SCAN tests, work functions were 0.2 eV too low on average and up to 0.7 (37 faces of 16 crystals), and five elements' mean surface energies within 21% of measurement; compounds' are untested."}, "notes": ["The surface stress is rough: in our test on one face of a metal, it went from 0.8 to 1.9 N/m with the mesh and the thickness.", "The slab is bare and stoichiometric. A learned potential (PET-OMat) chose its cut and starting positions, from which r²SCAN relaxed it, with its middle held. A reconstruction may have been missed, and no other thickness was tried."], "caution": "Some of these results are doubtful; see the notes after them.", "structure": {"cell": {"a": 4.224, "c": 2.682}, "sites": [["Li", "2c", "1/3", "2/3", 0], ["Pd", "1b", 0, 0, 0.5]], "relaxed_in": "r²SCAN", "starting_structure": "a measured one from the Crystallography Open Database", "slab": {"atoms": 21, "thickness_A": 15.1, "surface_cell": {"a": 4.22, "b": 5.0, "gamma": 65.0}}}, "values": {"surface_energy_J_per_m2": 0.91, "work_function_eV": 3.19, "tensile_surface_stress_averaged_over_directions_N_per_m": 1.0, "outer_atoms_move_out_from_slab_middle_A": {"Li": 0.42}}, "ground_state": {"method": "r²SCAN", "program": "dft", "energy_above_hull_meV_per_atom": 0, "magnetic_order": "none"}, "notes_on_the_results": {"notes": ["Relaxed in a learned potential, the crystal itself gains a little by distorting, which may have lowered this surface energy by up to 0.04 J/m².", "The cut breaks 31.3 Li–Pd (2.78 Å), 15.7 Li–Li (2.44 to 2.68 Å) and 5.2 Pd–Pd (2.68 Å) bonds per nm², for the two new faces together."]}, "run_times": {"this_property": ["The learned potential PET-OMat, first guess at the structure, which DFT may not use (3 atoms): 6 s on 4 vCPUs (Intel Xeon).", "The learned potential PET-OMat, screening and relaxations of candidate slabs, 3 runs (at most 112 atoms): from 27 s (1 face) to 2.3 min (11 faces) on 16 vCPUs (AMD EPYC), summing to 3.5 min.", "r²SCAN relaxation in a fixed cell, 3 runs (cell with vacuum): from 8 s (18 atoms, 81 k-points, 4 steps) to 30 s (21 atoms, 81 k-points, 6 steps) on 16 vCPUs (Intel Xeon), summing to 50 s.", "r²SCAN single point, 4 runs: from 10 s (3 atoms, 4,225 k-points) to 53 s (12 atoms, 273 k-points, cell with vacuum) on 4 vCPUs (Intel Xeon), summing to 2.5 min.", "r²SCAN single point, 2 runs (169 k-points, cell with vacuum): 15 s (18 atoms) and 17 s (21 atoms) on 16 vCPUs.", "Together these used 89 vCPU-minutes.", "These runs were for 3 cuts of its faces together."]}}